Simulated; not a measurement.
{"formula": "MgB9N", "space_group": "R-3m", "property": "refractive index and optical absorption", "method": {"name": "r²SCAN by independent particles, moved to HSE06's gap, without excitons, local fields, phonons or spin–orbit coupling", "program": "dft", "known_error": "In our tests on 54 crystals with direct gaps over 1.2 eV, it missed the refractive index measured below the gap by 3% on average, while Abbe numbers were about a quarter too high, and absorption near the edge was often only half the measured."}, "notes": ["The onsets share the error of HSE06's gap. In our tests on 150 semiconductors to which it gave 1 to 4 eV, HSE06 missed the measured gap by 0.3 eV on average, and was up to about 1 eV too narrow in ionic ones.", "Coordinates of k are in the reciprocal axes of the conventional cell.", "The remaining notes are on the crystal's structure and ground state.", "The gap in r²SCAN is typically 20 to 30% too narrow, by our tests."], "values": {"refractive_index_at_long_wavelengths": 2.63, "electronic_permittivity": 6.92, "refractive_index_at_589_nm": 2.75, "refractive_index_at_589_nm_by_polarisation": {"across c": 2.71, "along c": 2.82}, "birefringence_at_long_wavelengths": 0.083, "birefringence_at_589_nm": 0.107, "abbe_number": null, "onset_of_direct_absorption_at_1_per_μm_eV": 3.04, "onset_above_band_gap_eV": 0.67, "onset_of_direct_absorption_at_10_per_μm_eV": 4.09, "direct_absorption_at_589_nm_per_μm": 0, "efficiency_of_an_ideal_solar_cell_0.5_μm_thick_by_direct_absorption_percent": 4.9}, "structure": {"cell": {"a": 5.478, "c": 19.987}, "sites": [["Mg", "6c", 0, 0, 0.1959], ["B", "18h", 0.1059, 0.8941, 0.5361], ["B", "18h", 0.1078, 0.8922, 0.0676], ["B", "18h", 0.1562, 0.8438, 0.6827], ["N", "6c", 0, 0, 0.3004]], "relaxed_in": "r²SCAN", "starting_structure": "a measured one from the Crystallography Open Database"}, "ground_state": {"method": "r²SCAN", "program": "dft", "energy_above_hull_meV_per_atom": 0, "magnetic_order": "none"}, "notes_on_the_results": {"notes": ["Every transition is moved up by 0.51 eV, which makes the least direct gap 2.43 eV, as in HSE06. The band gap in HSE06 is 2.37 eV, and without phonons nothing is absorbed between the two.", "The transition across r²SCAN's least direct gap, at the zone-boundary point k = (0.5, 0, 0.5), is weak: its Kane energy 2|p|²/m is 0.09 eV, as a mean over polarisations (0.14 across c and 0.00 along c). The first transition at that point whose mean Kane energy is 1 eV or more lies 2.14 eV higher.", "Direct absorption that is under 1 per μm, but can still matter in a thick piece, begins at the least direct gap of 2.43 eV.", "Some polarisation reaches 1 per μm at 2.90 eV, and at 3.46 eV all of them do, a spread of 0.56 eV. By axis, it is first reached at 3.46 eV across c and 2.90 eV along c.", "Up to 9 eV, the mean ε₂, smoothed, has a peak of 11 at 5.6 eV.", "The mean index rises by 0.1006 from 656 to 486 nm, for an Abbe number of 17.4, which doesn't count, since the crystal absorbs at or near those wavelengths.", "Sunlight (AM1.5G) offers 7.9 mA/cm² above the band gap of 2.37 eV, of which a film 500 nm thick on a mirror, with no reflection at its front, absorbs 2.6. With only the radiative loss of a perfect absorber with that gap, a film's efficiency would be 4.9%."]}, "run_times": {"this_property": ["HSE06 single point with band energies (22 atoms, 108 k-points, bands at 3 k-points): 49 s on 16 vCPUs (AMD EPYC).", "r²SCAN single point with independent-particle optics, 2 runs (22 atoms, 108 k-points): 5 s (1 k-point for the optics, 28 empty bands) and 3.4 min (48 empty bands) on 4 vCPUs (AMD EPYC).", "Together these used 27 vCPU-minutes."]}}